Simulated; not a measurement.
{"formula": "CaInGaO4", "space_group": "Cmcm", "property": "infrared spectrum", "method": {"name": "r²SCAN, from the harmonic vibrations at Γ and the Born charges", "program": "dft", "known_error": "In our tests of r²SCAN on 200 measured infrared and Raman lines of 41 crystals, half of the frequencies were within 1.6% and nine in ten within 7%, soft ones worst, but no intensity was compared with a measurement."}, "notes": ["By symmetry, the optical modes are 6Ag + 5B1g + 2B2g + 5B3g, seen in Raman spectra alone; 6B1u + 7B2u + 5B3u, seen in infrared spectra alone; and 3Au, seen in neither.", "Only a few kinds of bond are examined in naming a mode's motion, so it may also stretch others.", "The lines are at their harmonic, transverse frequencies. Stability away from Γ wasn't calculated. Intensities are areas, averaged over directions and for a mole of the formula as it's written. A relative one has the largest as 100, and is null where symmetry forbids the line. Brackets give the direction of the field that is absorbed. Only the main shares of the kinetic energy are given.", "The remaining notes are on the crystal's structure and ground state.", "The gap of an oxide of Zn, Cd, In or tetravalent Sn in r²SCAN is often half the real one."], "caution": "Some of these results are doubtful; see the notes after them.", "values": {"infrared_active_lines": 18, "strongest_line_cm-1": 453, "its_intensity_km_per_mol": 1146, "total_intensity_km_per_mol": 4107, "highest_polar_longitudinal_frequency_cm-1": 719, "lines": [{"frequency_cm-1": 12, "symmetry": "B3g", "relative_intensity": null, "raman_active": true, "kinetic_energy": "In 57%, Ga 29%"}, {"frequency_cm-1": 79, "symmetry": "B1g", "relative_intensity": null, "raman_active": true, "kinetic_energy": "In 91%"}, {"frequency_cm-1": 92, "symmetry": "B3u (∥ a)", "relative_intensity": 17, "raman_active": false, "kinetic_energy": "O 52%, In 37%"}, {"frequency_cm-1": 96, "symmetry": "Au", "relative_intensity": null, "raman_active": false, "kinetic_energy": "O 100%"}, {"frequency_cm-1": 119, "symmetry": "Ag", "relative_intensity": null, "raman_active": true, "kinetic_energy": "In 64%, Ga 26%"}, {"frequency_cm-1": 138, "symmetry": "B1u (∥ c)", "relative_intensity": 0, "raman_active": false, "kinetic_energy": "Ca 52%, In 28%, O 20%"}, {"frequency_cm-1": 143, "symmetry": "B1g", "relative_intensity": null, "raman_active": true, "kinetic_energy": "Ga 79%, O 21%"}, {"frequency_cm-1": 173, "symmetry": "B3u (∥ a)", "relative_intensity": 12, "raman_active": false, "kinetic_energy": "O 41%, Ga 33%"}, {"frequency_cm-1": 186, "symmetry": "B1u (∥ c)", "relative_intensity": 0, "raman_active": false, "kinetic_energy": "Ca 73%, Ga 18%"}, {"frequency_cm-1": 189, "symmetry": "Au", "relative_intensity": null, "raman_active": false, "kinetic_energy": "Ca 91%"}, {"frequency_cm-1": 222, "symmetry": "B2u (∥ b)", "relative_intensity": 0, "raman_active": false, "kinetic_energy": "In 52%, Ga 26%, Ca 15%"}, {"frequency_cm-1": 234, "symmetry": "B3g", "relative_intensity": null, "raman_active": true, "kinetic_energy": "Ga 50%, In 26%, O 25%"}, {"frequency_cm-1": 245, "symmetry": "Ag", "relative_intensity": null, "raman_active": true, "kinetic_energy": "Ga 52%, In 27%, O 21%"}, {"frequency_cm-1": 258, "symmetry": "B1u (∥ c)", "relative_intensity": 4, "raman_active": false, "kinetic_energy": "Ca 37%, Ga 36%, In 20%"}, {"frequency_cm-1": 263, "symmetry": "B2g", "relative_intensity": null, "raman_active": true, "kinetic_energy": "O 100%"}, {"frequency_cm-1": 266, "symmetry": "B2u (∥ b)", "relative_intensity": 12, "raman_active": false, "kinetic_energy": "Ca 73%, Ga 22%"}, {"frequency_cm-1": 280, "symmetry": "B3u (∥ a)", "relative_intensity": 5, "raman_active": false, "kinetic_energy": "Ca 75%, Ga 19%"}, {"frequency_cm-1": 282, "symmetry": "B1g", "relative_intensity": null, "raman_active": true, "kinetic_energy": "O 85%"}, {"frequency_cm-1": 294, "symmetry": "B2g", "relative_intensity": null, "raman_active": true, "kinetic_energy": "O 100%"}, {"frequency_cm-1": 316, "symmetry": "B2u (∥ b)", "relative_intensity": 0, "raman_active": false, "kinetic_energy": "Ca 94%"}, {"frequency_cm-1": 324, "symmetry": "B1u (∥ c)", "relative_intensity": 47, "raman_active": false, "kinetic_energy": "O 69%, Ca 23%"}, {"frequency_cm-1": 344, "symmetry": "Au", "relative_intensity": null, "raman_active": false, "kinetic_energy": "O 91%"}, {"frequency_cm-1": 415, "symmetry": "B3u (∥ a)", "relative_intensity": 25, "raman_active": false, "kinetic_energy": "O 95%"}, {"frequency_cm-1": 422, "symmetry": "B3g", "relative_intensity": null, "raman_active": true, "kinetic_energy": "O 93%"}, {"frequency_cm-1": 432, "symmetry": "B1g", "relative_intensity": null, "raman_active": true, "kinetic_energy": "O 96%"}, {"frequency_cm-1": 453, "symmetry": "B2u (∥ b)", "relative_intensity": 100, "raman_active": false, "kinetic_energy": "O 76%, Ga 16%"}, {"frequency_cm-1": 471, "symmetry": "Ag", "relative_intensity": null, "raman_active": true, "kinetic_energy": "O 93%"}, {"frequency_cm-1": 493, "symmetry": "B1u (∥ c)", "relative_intensity": 10, "raman_active": false, "kinetic_energy": "O 87%"}, {"frequency_cm-1": 499, "symmetry": "B3g", "relative_intensity": null, "raman_active": true, "kinetic_energy": "O 84%"}, {"frequency_cm-1": 506, "symmetry": "Ag", "relative_intensity": null, "raman_active": true, "kinetic_energy": "O 83%, Ga 15%"}, {"frequency_cm-1": 515, "symmetry": "B3u (∥ a)", "relative_intensity": 47, "raman_active": false, "kinetic_energy": "O 87%", "motion": "stretches Ga–O"}, {"frequency_cm-1": 525, "symmetry": "B1g", "relative_intensity": null, "raman_active": true, "kinetic_energy": "O 89%", "motion": "stretches Ga–O"}, {"frequency_cm-1": 530, "symmetry": "B2u (∥ b)", "relative_intensity": 1, "raman_active": false, "kinetic_energy": "O 99%"}, {"frequency_cm-1": 609, "symmetry": "B2u (∥ b)", "relative_intensity": 4, "raman_active": false, "kinetic_energy": "O 94%", "motion": "stretches Ga–O"}, {"frequency_cm-1": 613, "symmetry": "B1u (∥ c)", "relative_intensity": 70, "raman_active": false, "kinetic_energy": "O 86%", "motion": "stretches Ga–O"}, {"frequency_cm-1": 613, "symmetry": "B3g", "relative_intensity": null, "raman_active": true, "kinetic_energy": "O 83%, Ga 16%", "motion": "stretches Ga–O"}, {"frequency_cm-1": 632, "symmetry": "Ag", "relative_intensity": null, "raman_active": true, "kinetic_energy": "O 95%", "motion": "stretches Ga–O"}, {"frequency_cm-1": 671, "symmetry": "Ag", "relative_intensity": null, "raman_active": true, "kinetic_energy": "O 97%", "motion": "stretches Ga–O"}, {"frequency_cm-1": 701, "symmetry": "B2u (∥ b)", "relative_intensity": 3, "raman_active": false, "kinetic_energy": "O 94%", "motion": "stretches Ga–O"}]}, "structure": {"cell": {"a": 6.112, "b": 9.582, "c": 6.583}, "sites": [["Ca", "4a", 0, 0, 0], ["In", "4c", 0, 0.3445, 0.25], ["Ga", "4c", 0, 0.6466, 0.25], ["O", "8f", 0, 0.2428, 0.5227], ["O", "8g", 0.2262, 0.513, 0.25]], "relaxed_in": "r²SCAN", "starting_structure": "a calculated one from the Alexandria database"}, "ground_state": {"method": "r²SCAN", "program": "dft", "energy_above_hull_meV_per_atom": 95, "magnetic_order": "none"}, "notes_on_the_results": {"notes": ["The Born charges, as means over directions and each element's atoms, are 2.50 for Ca, 2.96 for In, 2.64 for Ga and −2.02 for O. A line's dipole needn't follow from the mean Born charges, since their principal values run from −2.60 to −1.34 for O.", "The lowest vibration at Γ, at 12 cm⁻¹, is too near zero to tell whether the crystal would distort."]}, "run_times": {"this_property": ["r²SCAN DFPT Γ-point phonons, permittivity and Born charges with their ground state (14 atoms, 72 k-points, further k-points of its own for the field's response): 56 s on 16 vCPUs (Intel Xeon)."]}}